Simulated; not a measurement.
{"formula": "Pt3TeO8", "space_group": "P6_3mc", "property": "orbital make-up of the electronic states", "method": {"name": "r²SCAN, with Löwdin's projections of the states", "program": "our DFT code", "known_error": "In our tests on 61 crystals, our DFT code and VASP agreed within 0.05 eV on a centre and 1 point on a share nine times in ten, but another choice of orbitals often changes a share by 10 to 60% of itself, and typically moves a centre by 0.1 eV, or by 0.3 for an early metal's d and 0.7 for a metal's p."}, "notes": ["Our DFT code projects the states on free atoms' orbitals, made orthogonal by Löwdin's method, and our own script averages over energy, so counts and shares are approximate.", "A shell's centre is the mean energy of the middle 80% of its filled states, over all its element's atoms, and its marks are the means around their 10% and 90% points. Its count includes its share of the bonds, so a formally empty shell has one too.", "What a shell has below the lowest energy that is counted, as in the 2s bands of N, O and F, is left out, so its count can be short.", "Energies are from the valence-band top, and states are counted down to −12 eV, or −17 for Te 5s. A shell may have gaps between its marks, so its centre is a mean and needn't be a level. Weight in a distant band can pull a mark far out, and the centre too.", "The shares of the highest filled and the lowest empty state are means over any states that are degenerate with them. Those within 0.3 eV can differ, since a flatter band nearby can outweigh that state.", "The rest of the states lies in shells that aren't named, such as most elements' outer s, or in no orbital, as between the atoms. Most metals' empty p shells aren't projected on, so their neighbours' counts and shares take in part of that weight.", "These states are calculated without spin–orbit coupling, which would split Pt 5d and Te 5p."], "caution": "The crystal's structure or ground state is in some doubt; see the notes after the results.", "values": {"filled_shells": {"Pt 5d": {"electrons_per_atom": 7.6, "centre_eV": -4.84, "lower_mark_eV": -8.2, "upper_mark_eV": -2.0}, "Te 5s": {"electrons_per_atom": 1.6, "centre_eV": -10.08, "lower_mark_eV": -12.4, "upper_mark_eV": -1.1}, "Te 5p": {"electrons_per_atom": 1.8, "centre_eV": -6.45, "lower_mark_eV": -8.8, "upper_mark_eV": -2.6}, "O 2p": {"electrons_per_atom": 4.7, "centre_eV": -5.08, "lower_mark_eV": -8.1, "upper_mark_eV": -2.0}}, "shares_within_0.3_eV_of_the_valence_band_top_percent": {"O 2p": 59, "Pt 5d": 22, "Te 5s": 11, "Te 5p": 5, "the rest": 4}, "shares_within_0.3_eV_of_the_conduction_band_bottom_percent": {"Pt 5d": 46, "O 2p": 29, "Te 5p": 12, "the rest": 13}, "shares_of_the_highest_filled_state_percent": {"O 2p": 57, "Pt 5d": 24, "Te 5s": 9, "Te 5p": 5, "the rest": 4}, "shares_of_the_lowest_empty_state_percent": {"Pt 5d": 42, "O 2p": 27, "Te 5p": 15, "Te 5s": 2, "the rest": 14}}, "structure": {"cell": {"a": 6.279, "c": 8.968}, "sites": [["Pt", "6c", 0.1662, 0.8338, 0], ["Te", "2b", "1/3", "2/3", 0.2928], ["O", "2a", 0, 0, 0.1033], ["O", "2b", "1/3", "2/3", 0.896], ["O", "6c", 0.144, 0.856, 0.3797], ["O", "6c", 0.4748, 0.5252, 0.1276]], "relaxed_in": "r²SCAN", "starting_structure": "a calculated one from the Alexandria database"}, "ground_state": {"method": "r²SCAN", "program": "our DFT code", "energy_above_hull_meV_per_atom": 129, "magnetic_order": "none"}, "notes_on_the_results": {"notes": ["The remaining notes are on the crystal's structure and ground state.", "In r²SCAN, a gap as narrow as this crystal's is often half the real one, or less."]}, "run_times": {"this_property": ["Our DFT code, r²SCAN single point with density of states (24 atoms, 144 k-points, 700-point k-mesh for the density of states): 40 s on 16 vCPUs (AMD EPYC)."]}}